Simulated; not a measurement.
{"material": "amorphous Si₄₀Sb₂₂Te₃₈", "family": "selector and phase-change alloys", "design": {"base": "Sb", "second": "Si", "second_percent": 40, "third": "Te", "third_percent": 38, "fourth": null, "fourth_percent": 0}, "nominal_atomic_percent": {"Sb": 22.0, "Si": 40.0, "Te": 38.0}, "method": "One cell of this glass, which learned potentials quenched from the melt and DFT then relaxed. One cell's values scatter about the glass's. The melts were cooled under a load, which was chosen to bring six trial glasses near their measured densities. So fast a quench leaves more disorder than a real glass has, and the composition may really crystallise or unmix. VASP then calculated the cells in r²SCAN+rVV10 at one k-point, without spin. A cell counts as relaxed if no force is over 0.15 eV/Å. A learned potential proposes how the ions follow a strain or a field, and directions in which it slides are pinned. That can leave one cell's modulus a fifth too high. The moduli are Voigt's averages, an upper bound. Neighbours are counted within 0.4 Å of the sum of their covalent radii but not across four-membered rings, and their means are over the atoms. The mean bond length averages each kind of bond's median. The formation energy is from the elements' crystals and molecules, whose runs had their own cutoff and k-meshes, with no correction. The electrons' responses are plain r²SCAN's. The spectrum is of independent electrons on a finer mesh, with the empty bands raised by HSE06's shift. Tauc's line is fitted where α is 100,000 to 400,000 per cm. The index is at 1550 nm, from that spectrum alone. The index leaves out the defects' absorption, below the Tauc gap or under 0.25 eV in r²SCAN. A nearly gapless cell's index can be a fifth from the others'.", "check_against_measurements": {"summary": "Against measurements on chalcogenide films and glasses, this method's mean error, and its root-mean-square error in a change, were: density 3% low and 4% (32 cases, and 1 with no value); Young's modulus 14% low and 20% (32 cases); index 7% high and 11% (18 cases); dielectric constant κ 4% high and 24% (8 cases, and 2 with no value); Tauc gap 22% low and 29% (27 cases). Over amorphous materials of all sorts, they were 1% high and 2% for 50 bond lengths, and 1% high and 13% for 53 coordination numbers. Between like materials the Tauc gap did no better than predicting no change. There were too few cases to judge dielectric constant κ. No formation energy or thermal conductivity was compared.", "properties": {"density": {"bar": "met", "least_change_taken_as_resolved": "10%"}, "Young's modulus": {"bar": "missed, with an error in a change of 20%, against a bar of 13% and 44% for predicting no change", "least_change_taken_as_resolved": "22%"}, "refractive index": {"bar": "missed, with an error in a change of 11%, against a bar of 3.5% and 22% for predicting no change", "least_change_taken_as_resolved": "13%"}, "mean bond length": {"bar": "missed, with an error in a change of 2.7% among films, against a bar of 2% and 22% for predicting no change", "least_change_taken_as_resolved": "4%"}, "mean coordination number": {"bar": "missed, with an error in a change of 13% (15% among films), against a bar of 10% and 69% for predicting no change", "least_change_taken_as_resolved": "17%"}}, "failed": {"Tauc gap, between like materials": "an error in a change of 29%, against a bar of 9% and 24% for predicting no change"}}, "atoms_in_the_cell": {"Sb": 22, "Si": 40, "Te": 38}, "density_g_per_cm3": 4.59, "youngs_modulus_gpa": 28.364, "mean_coordination": 3.02, "mean_bond_length_angstrom": 2.576, "formation_energy_ev_per_atom": 0.081, "refractive_index": 3.945, "tauc_gap_ev": 0.789, "bulk_modulus_gpa": 20.697, "shear_modulus_gpa": 11.153, "hse06_gap_between_levels_at_gamma_ev": 0.28, "failures": ["It gave no response to a field. Its gap in r²SCAN is under 0.25 eV, which is too narrow for a finite field."], "structure_from_the_learned_potential": {"cubic_cell_side_angstrom": 14.539, "positions_angstrom": {"Sb": [[13.409, 5.389, 3.65], [10.309, 7.386, 1.706], [13.079, 8.01, 7.182], [2.867, 7.929, 2.331], [11.716, 9.928, 13.476], [11.479, 2.593, 5.977], [9.857, 3.749, 3.396], [8.297, 5.225, 1.417], [6.994, 5.158, 6.537], [1.643, 5.957, 12.811], [2.89, 1.311, 1.936], [7.327, 2.913, 4.704], [4.264, 1.605, 9.368], [1.879, 5.283, 6.768], [5.742, 6.248, 13.002], [5.446, 8.552, 5.167], [11.134, 5.261, 7.103], [8.503, 9.359, 4.582], [6.281, 2.858, 1.31], [3.06, 14.145, 11.394], [8.802, 4.566, 8.727], [14.388, 11.267, 11.885]], "Si": [[6.483, 13.265, 10.201], [7.65, 10.22, 8.22], [7.717, 10.124, 11.928], [10.297, 14.063, 2.945], [10.516, 1.254, 11.794], [12.645, 2.185, 8.274], [0.484, 10.556, 4.323], [4.873, 12.501, 8.6], [8.442, 1.563, 0.55], [8.634, 1.932, 8.565], [0.344, 12.756, 1.105], [0.163, 6.799, 5.48], [12.491, 2.45, 12.313], [14.222, 10.72, 2.119], [8.754, 2.366, 12.904], [2.898, 4.809, 4.282], [6.683, 2.284, 11.853], [5.755, 14.045, 14.253], [10.762, 1.193, 9.394], [10.634, 13.47, 12.225], [5.388, 1.737, 13.718], [6.789, 1.052, 9.86], [12.852, 4.416, 8.855], [0.996, 2.893, 6.107], [7.867, 13.854, 0.633], [8.064, 11.545, 10.106], [13.655, 1.028, 3.323], [10.284, 12.143, 10.337], [12.971, 13.418, 12.505], [11.179, 12.749, 1.244], [12.999, 13.81, 0.263], [9.168, 10.354, 13.741], [1.017, 14.205, 2.833], [12.546, 1.376, 1.258], [13.684, 3.004, 4.679], [9.533, 12.617, 14.144], [5.301, 13.01, 12.225], [0.435, 5.403, 9.042], [10.301, 1.634, 1.967], [1.597, 8.477, 4.59]], "Te": [[2.912, 1.734, 13.25], [14.165, 0.817, 11.357], [12.145, 13.984, 4.705], [0.438, 8.69, 0.908], [3.206, 10.96, 9.786], [11.252, 13.424, 8.426], [8.232, 0.824, 6.337], [4.725, 10.051, 2.946], [12.031, 4.693, 11.214], [11.697, 7.187, 13.828], [3.853, 14.338, 7.285], [0.3, 7.851, 9.499], [7.983, 7.76, 11.03], [11.674, 10.491, 2.265], [3.223, 2.316, 4.867], [4.297, 13.427, 1.69], [2.954, 8.739, 6.677], [9.314, 4.78, 13.331], [1.3, 4.94, 2.267], [5.408, 10.546, 12.878], [13.362, 3.38, 14.519], [6.153, 11.455, 6.631], [8.067, 8.945, 0.964], [8.735, 6.585, 4.73], [7.902, 13.234, 3.129], [11.555, 9.969, 10.52], [1.932, 12.165, 13.737], [0.697, 12.025, 9.251], [13.205, 10.594, 6.067], [6.204, 8.273, 8.964], [5.785, 4.426, 10.842], [3.568, 7.699, 11.796], [9.778, 9.724, 7.065], [0.407, 1.104, 7.817], [3.667, 4.936, 14.51], [1.832, 12.701, 4.736], [5.062, 5.867, 3.633], [1.638, 4.014, 10.728]]}}, "structure_relaxed_by_dft": {"cubic_cell_side_angstrom": 14.627, "positions_angstrom": {"Sb": [[13.58, 5.462, 3.596], [10.146, 7.443, 1.754], [13.189, 8.024, 7.183], [2.832, 7.91, 2.356], [11.807, 9.954, 13.583], [11.516, 2.743, 6.007], [9.882, 3.802, 3.366], [8.102, 5.158, 1.457], [7.01, 5.139, 6.572], [1.691, 6.186, 12.797], [2.99, 1.298, 2.015], [7.399, 2.868, 4.762], [4.231, 1.648, 9.483], [1.884, 5.288, 6.876], [5.76, 6.375, 12.895], [5.594, 8.362, 4.978], [11.158, 5.345, 7.223], [8.641, 9.387, 4.565], [6.39, 2.727, 1.34], [3.085, 14.247, 11.556], [8.815, 4.581, 8.786], [14.442, 11.358, 12.011]], "Si": [[6.524, 13.367, 10.314], [7.745, 10.415, 8.204], [7.78, 10.215, 11.944], [10.364, 14.193, 2.94], [10.567, 1.263, 11.888], [12.632, 2.236, 8.336], [0.54, 10.618, 4.378], [4.929, 12.58, 8.701], [8.535, 1.464, 0.516], [8.65, 1.938, 8.668], [0.32, 12.892, 1.15], [0.232, 6.816, 5.498], [12.538, 2.452, 12.383], [14.326, 10.835, 2.19], [8.806, 2.355, 12.994], [2.95, 4.77, 4.296], [6.736, 2.284, 11.937], [5.812, 14.11, 14.364], [10.782, 1.206, 9.492], [10.666, 13.581, 12.337], [5.449, 1.717, 13.796], [6.774, 1.062, 9.94], [12.877, 4.444, 8.98], [0.941, 2.932, 6.155], [7.926, 13.859, 0.658], [8.121, 11.672, 10.151], [13.712, 1.109, 3.34], [10.341, 12.237, 10.458], [13.01, 13.524, 12.615], [11.223, 12.824, 1.255], [13.045, 13.903, 0.292], [9.245, 10.406, 13.754], [1.005, 14.365, 2.859], [12.604, 1.396, 1.264], [13.746, 3.092, 4.693], [9.587, 12.651, 14.223], [5.354, 13.069, 12.344], [0.396, 5.39, 9.099], [10.357, 1.669, 1.95], [1.647, 8.523, 4.636]], "Te": [[2.943, 1.768, 13.477], [14.215, 0.806, 11.423], [12.214, 14.106, 4.69], [0.527, 8.84, 0.916], [3.248, 10.996, 9.841], [11.303, 13.522, 8.536], [8.374, 0.826, 6.409], [4.779, 9.947, 2.858], [11.929, 4.678, 11.286], [11.715, 7.22, 14.032], [3.758, 14.388, 7.461], [0.325, 7.879, 9.485], [8.104, 7.86, 11.011], [11.775, 10.587, 2.322], [3.248, 2.286, 5.021], [4.333, 13.463, 1.711], [3.197, 8.704, 6.61], [9.359, 4.76, 13.538], [1.348, 4.722, 2.264], [5.482, 10.595, 12.969], [13.42, 3.372, 14.572], [6.159, 11.617, 6.688], [8.005, 9.03, 0.825], [8.862, 6.599, 4.896], [7.991, 13.312, 3.181], [11.662, 10.069, 10.633], [1.905, 12.292, 13.878], [0.773, 12.198, 9.437], [13.388, 10.641, 6.166], [6.374, 8.398, 8.919], [5.797, 4.386, 10.873], [3.663, 7.573, 11.341], [9.899, 10.009, 7.013], [0.283, 1.132, 7.855], [3.701, 5.258, 14.529], [1.888, 12.799, 4.715], [5.127, 5.719, 3.472], [1.496, 4.054, 10.921]]}}, "run_times": ["melt and quench on a learned NEP in LAMMPS, and an anneal on PET-MAD-S 1.6, 6 runs (100 atoms): 1,196 to 1,232 s each on 4 vCPUs (AMD EPYC).", "r²SCAN+rVV10 relaxation in VASP, 6 runs (100 atoms): 550 to 938 s each on 16 vCPUs (AMD EPYC, Intel Xeon).", "r²SCAN response to a field in VASP, with no result, 2 runs: 100 to 133 s each on 16 vCPUs (AMD EPYC).", "r²SCAN+rVV10 elastic constants in VASP, 6 runs (100 atoms): 564 to 1,254 s each on 16 vCPUs (AMD EPYC, Intel Xeon).", "HSE06 levels in VASP, 4 runs (100 atoms): 128 to 305 s each on 16 vCPUs (AMD EPYC, Intel Xeon).", "r²SCAN optical spectrum in VASP, 4 runs (100 atoms): 357 to 966 s each on 16 vCPUs (AMD EPYC, Intel Xeon).", "r²SCAN response to a field in VASP, 2 runs (100 atoms): 2,267 to 2,916 s each on 16 vCPUs (AMD EPYC).", "r²SCAN+rVV10 force constants in VASP, 2 runs (100 atoms): 495 to 603 s each on 16 vCPUs (AMD EPYC, Intel Xeon)."]}